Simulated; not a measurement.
{"formula": "MgCr6P4", "space_group": "P-6m2", "property": "orbital make-up of the electronic states", "method": {"name": "r²SCAN, with Löwdin's projections of the states", "program": "our DFT code", "known_error": "In our tests on 61 crystals, our DFT code and VASP agreed within 0.05 eV on a centre and 1 point on a share nine times in ten, but another choice of orbitals often changes a share by 10 to 60% of itself, and typically moves a centre by 0.1 eV, or by 0.3 for an early metal's d and 0.7 for a metal's p."}, "notes": ["Our DFT code projects the states on free atoms' orbitals, made orthogonal by Löwdin's method, and our own script averages over energy, so counts and shares are approximate.", "A shell's centre is the mean energy of the middle 80% of its filled states, over all its element's atoms, and its marks are the means around their 10% and 90% points. Its count includes its share of the bonds, so a formally empty shell has one too.", "Energies are from the Fermi level, and states are counted down to −17 eV. A shell may have gaps between its marks, so its centre is a mean and needn't be a level. Weight in a distant band can pull a mark far out, and the centre too.", "Densities of states are of both spins, and are converged to about 5%, except beside narrow peaks and in dips. Those at the Fermi level are averaged over about 0.1 eV, so beside a steep edge they take in its tail.", "The rest of the states lies in shells that aren't named, such as most elements' outer s, or in no orbital, as between the atoms. Most metals' empty p shells aren't projected on, so their neighbours' counts and shares take in part of that weight.", "The remaining notes are on the crystal's structure and ground state.", "r²SCAN puts the magnetic metals Cr, Fe and Co too low in energy beside many of their compounds, so one that has been made can seem unstable, most of all where that element is among its competing phases.", "r²SCAN can give a metal moments that are too large, or that the real one lacks, and can choose the wrong order.", "r²SCAN's large moments on Cr made several metals' volumes over 5% too large in our tests."], "caution": "The crystal's structure or ground state is in some doubt; see the notes after the results.", "structure": {"cell": {"a": 7.097, "c": 3.498}, "sites": [["Mg", "1a", 0, 0, 0], ["Cr", "3j", 0.5397, 0.4603, 0], ["Cr", "3k", 0.2052, 0.7948, 0.5], ["P", "1c", "1/3", "2/3", 0], ["P", "3k", 0.8244, 0.1756, 0.5]], "relaxed_in": "r²SCAN", "starting_structure": "a calculated one from the Open Quantum Materials Database"}, "values": {"filled_shells": {"Cr 3d": {"electrons_per_atom": 5.1, "centre_eV": -2.32, "lower_mark_eV": -5.4, "upper_mark_eV": -0.7}, "P 3p": {"electrons_per_atom": 4.0, "centre_eV": -4.41, "lower_mark_eV": -6.4, "upper_mark_eV": -1.7}}, "states_at_the_fermi_level_per_eV_per_atom": 0.49, "mean_states_per_eV_per_atom_in_ranges_from_the_fermi_level": {"−1.5 to 0 eV": 0.69, "−0.3 to 0 eV": 0.49, "0 to 0.3 eV": 0.26, "0 to 1.5 eV": 0.66}, "shares_at_the_fermi_level_percent": {"Cr 3d": 76, "P 3p": 9, "the rest": 14}, "states_at_the_fermi_level_per_eV_per_atom_of_its_element": {"Cr 3d": 0.69, "P 3p": 0.12}}, "ground_state": {"method": "r²SCAN", "program": "our DFT code", "energy_above_hull_meV_per_atom": 14, "magnetic_order": "antiferromagnetic"}, "notes_on_the_results": {"notes": ["Within 1.5 eV of the Fermi level the density of states, per eV and atom and averaged over about 0.1 eV, is highest (1.05) at the lower end of that range. Within 1.5 eV of the Fermi level it is lowest (0.21) at +0.20 eV.", "The remaining notes are on the crystal's structure and ground state.", "A non-collinear magnetic order, of which none was calculated, is likely to be lower.", "In its magnetic order, a distortion strains the crystal by up to 0.5% and shifts atoms by up to 0.08 Å, which is averaged out in the structure that is given."]}, "run_times": {"this_property": ["Our DFT code, r²SCAN single point with density of states (22 atoms, 150 k-points, 1,140-point k-mesh for the density of states, spin-polarised): 2.8 min on 16 vCPUs (AMD EPYC)."]}}